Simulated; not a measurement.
{"formula": "CdSe", "space_group": "P6_3mc", "property": "the elastic constants, and the bulk, shear and Young's moduli", "method": {"name": "small strains, starting from the crystal as relaxed in PBEsol", "program": "our DFT code", "run_in": "PBEsol", "as_run": ["Our DFT code strained the relaxed crystal, in PBEsol."], "in_general": "The cell is strained slightly along each independent direction, its atoms are relaxed, and the elastic constants are read from the stresses, in the ground state's own method and magnetic order. The moduli are Hill's means for a dense polycrystal at 0 K. They say how a perfect crystal gives at first, and nothing of when it yields or breaks. Our DFT code, VASP or ABINIT gives the forces and stresses, and our own scripts fit the constants to them. Outside our DFT code they also relax the atoms, and they correct VASP's stress for its cutoff."}, "notes": ["Our DFT code strained the relaxed crystal, in PBEsol."], "values": {"bulk_modulus_in_GPa": 52, "shear_modulus_in_GPa": 15, "Young's_modulus_in_GPa": 41}, "structure": {"cell": {"a": 4.303, "c": 7.021}, "sites": [["Cd", "2b", "1/3", "2/3", 0], ["Se", "2b", "1/3", "2/3", 0.3758]], "relaxed_in": "PBEsol", "starting_structure": "a measured one from the Crystallography Open Database"}, "notes_on_the_results": {"notes": ["Elastic constants in GPa (atoms relaxed under strains of about 1%, x along a and y in the plane of a and b): C₁₁ = 72.8, C₁₂ = 44.3, C₁₃ = 37.4, C₃₃ = 82.0, C₄₄ = 12.9.", "A polycrystal, by Hill's mean: bulk modulus 51.7 GPa, shear modulus 15.0 GPa, Young's modulus 40.9 GPa, Poisson's ratio 0.37."]}, "run_times": {"this_calculation": ["Our DFT code, PBEsol relaxation in a fixed cell for the elastic constants, 3 runs (4 atoms, 600 k-points): from 8 s (1 step) to 21 s (3 steps) on 4 vCPUs (Intel Xeon), summing to 50 s.", "Our DFT code, PBEsol relaxation in a fixed cell for the elastic constants, 2 runs (4 atoms, 600 k-points, 3 steps): 13 to 43 s each on 16 vCPUs (Intel Xeon).", "Together these used 18 vCPU-minutes."]}}